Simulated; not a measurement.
{"formula": "La2SiO5", "space_group": "C2/c", "property": "doping limits", "method": {"name": "r²SCAN supercells of the charged native defects, at one k-point, corrected for their size, and set against HSE06's band edges", "program": "VASP 6.6.1, with our DFT code for the band edges and the permittivity, and pydefect 0.10.1 for the correction", "known_error": "Where two crystals' limits differed by 0.75 eV or more, the one with the lower value had reached the higher measured carrier density in 26 of 26 p-type pairs, mostly against three oxides, and 36 of 47 n-type ones, and in wide gaps the limits can be too hopeful by 0.7 eV or more."}, "notes": ["The limits are from vacancies of La, Si and O; the vacancy of a whole SiO₄ ion; interstitial La, Si and O; the antisites O on La, O on Si, La on O, Si on O and Si on La. Of the sites of O, only three were calculated. Net charges are in brackets, with any spin. With its electrons paired, each is taken at its usual charges, or, if it has none, at growing charges of both signs, up to one that is too great for it, and beyond 4 only as far as its ions' full charges lead. Unpaired electrons are tried where one of those states has a level for them. A listed state needn't be the defect's stable one anywhere in the gap, and at a high charge may include carriers that the host traps beside it. No molecular ion was calculated as an interstitial. The supercell has 96 atoms, and its images lie 11.4 Å apart. There, at one mean-value k-point, away from Γ, VASP relaxed 150 defect structures with PBEsol, and then, with r²SCAN, each defect's best at each charge that it held. A relaxation stops, often at its first step in the second functional, once it is predicted to gain under 4 meV more in the first or 8 meV in the second, and that gain is counted. One that runs out of steps may have up to 50 meV left. The size correction (after Kumagai and Oba) uses a static permittivity of 11.6 to 15.0 by axis.", "A limit is the Fermi level at which the first of these native defects costs nothing, and says nothing of whether a dopant dissolves or is shallow.", "The remaining notes are on the crystal's structure and ground state.", "The gap in r²SCAN is typically 20 to 30% too narrow, by our tests."], "caution": "Some of these results are doubtful; see the notes after them.", "structure": {"cell": {"a": 11.433, "b": 11.853, "c": 11.655, "beta": 98.8}, "sites": [["La", "8f", 0.0253, 0.1383, 0.4294], ["La", "8f", 0.1411, 0.3571, 0.9302], ["La", "8f", 0.1915, 0.3327, 0.2575], ["Si", "4e", 0, 0.8725, 0.25], ["Si", "8f", 0.1683, 0.4023, 0.5595], ["O", "4e", 0, 0.248, 0.25], ["O", "8f", 0.0217, 0.0514, 0.637], ["O", "8f", 0.0595, 0.3123, 0.5389], ["O", "8f", 0.1155, 0.2077, 0.7898], ["O", "8f", 0.1293, 0.4818, 0.1197], ["O", "8f", 0.1659, 0.22, 0.0767], ["O", "8f", 0.2047, 0.4439, 0.4344], ["O", "8f", 0.2159, 0.1567, 0.3661]], "relaxed_in": "r²SCAN", "starting_structure": "a calculated one from the Materials Project"}, "values": {"host_band_gap_eV": 5.57, "p_type_limit_above_valence_band_eV": 1.16, "n_type_limit_below_conduction_band_eV": 0.74, "growth_for_these_limits": "the best for each doping", "are_only_lower_bounds": true}, "ground_state": {"method": "r²SCAN", "program": "our DFT code", "energy_above_hull_meV_per_atom": 76, "magnetic_order": "none"}, "notes_on_the_results": {"notes": ["Aligned by the mean electrostatic potential, HSE06's valence-band top lies 0.71 eV below r²SCAN's, and its conduction-band bottom 0.34 eV above r²SCAN's, whose gap is 4.51 eV with the supercell's settings. The chemical potentials are bounded by the crystal's competing phases, calculated in our DFT code with r²SCAN at 0 K, and by O₂ at 1000 K and 1 bar, with free energies from CODATA and the NIST-JANAF tables. Any lower form of its own formula is ignored. These energies put the crystal 42 meV per atom above its competing phases of other formulas, so it is taken as level with them, which narrows the chemical potentials' range or fixes them.", "p-type limit: 1.16 eV, counted from the valence-band top into the gap. With the Fermi level there, the O vacancy (2+) costs nothing. This is with chemical potentials, counted from the elements at 0 K, of −7.70 eV for La, −7.64 eV for Si and −1.10 eV for O, in equilibrium with O₂ gas at 1000 K and 1 bar, solid La₄SiO₈ (structure by analogy) and solid La₂Si₂O₇ from the Materials Project.", "In that growth, with the Fermi level at the valence-band top, the formation energies, in the order in which the donors would pin it, are −2.32 eV for the O vacancy (2+), −2.91 eV for interstitial La (3+), −5.29 eV for Si on O (6+), −3.34 eV for interstitial Si (4+), −4.17 eV for La on O (5+), −3.23 eV for the SiO₄ vacancy (4+), −1.92 eV for Si on O (5+, spin 1/2), −0.86 eV for La on O (4+, spin 1/2), −0.38 eV for the SiO₄ vacancy (3+, spin 1/2), 0.06 eV for Si on O (4+), 0.30 eV for interstitial Si (3+, spin 1/2), 0.31 eV for Si on La (+), 1.23 eV for interstitial La (2+, spin 1/2), 2.18 eV for La on O (3+), 1.28 eV for the O vacancy (+, spin 1/2), 4.18 eV for Si on O (3+, spin 1/2), 6.25 eV for O on Si (2+), 6.33 eV for La on O (2+, spin 1/2), 7.16 eV for Si on O (2+), 6.05 eV for O on Si (+, spin 1/2), 6.78 eV for O on La (+), 10.98 eV for La on O (+, spin 1) and 11.66 eV for Si on O (+, spin 1/2). Where a defect costs more at a greater charge, by these energies it never takes that charge with the Fermi level in the gap. Around the O vacancy (2+), its 4 nearest La (at first 2.40 to 2.44 Å away) move about 0.35 Å outwards, and its 2 nearest O (at first 2.84 Å away) move about 0.25 Å inwards.", "n-type limit: 0.74 eV, counted from the conduction-band bottom into the gap. With the Fermi level there, interstitial O (2−) costs nothing. This is with chemical potentials, counted from the elements at 0 K, of −2.01 eV for La, −0.05 eV for Si and −4.90 eV for O, in equilibrium with solid La₄SiO₈ (structure by analogy), solid La₂Si₂O₇ from the Materials Project and solid LaSi₂ from the Materials Project. The limit depends on how stable solid La₄SiO₈ really is, for which only a predicted structure was used.", "In that growth, with the Fermi level at the conduction-band bottom, the formation energies, in the order in which the acceptors would pin it, are −1.48 eV for interstitial O (2−), −0.84 eV for the La vacancy (3−), 0.01 eV for Si on O (2−), 0.99 eV for the Si vacancy (4−), 1.16 eV for Si on O (3−, spin 1/2), 2.45 eV for Si on O (4−), 2.96 eV for O on La (4−, spin 1/2), 4.36 eV for O on La (3−), 1.48 eV for Si on O (−, spin 1/2), 3.20 eV for the La vacancy (2−, spin 1/2), 5.12 eV for La on O (3−, spin 1), 1.74 eV for interstitial O (−, spin 1/2), 7.57 eV for O on Si (3−, spin 1/2), 5.16 eV for La on O (2−, spin 1/2), 7.81 eV for O on La (2−, spin 1/2), 10.66 eV for O on Si (2−), 5.51 eV for La on O (−, spin 1), 11.37 eV for O on La (−) and 14.01 eV for O on Si (−, spin 1/2). Where a defect costs more at a greater charge, by these energies it never takes that charge with the Fermi level in the gap. For O on La (5−) there is only a rough estimate from PBEsol, by which it would pin the Fermi level later. Interstitial O (2−) has 2 La at 2.27 to 2.33 Å.", "HSE06 often falls short in a gap this wide. DD-RSH-CAM, a hybrid whose exact exchange follows the crystal's screening in r²SCAN, puts the band edges 7.3 eV apart, by our DFT code and without spin–orbit coupling. In oxides that is often 0.5 eV or more too wide. With its edges in place of HSE06's, the same defects would give a p-type limit of 2.35 eV and an n-type limit of 1.27 eV. In our tests on four oxides and nitrides, published n-type limits lay within about 0.2 eV of DD-RSH-CAM's, and three p-type ones between the two hybrids'.", "O on La (3+), O on Si (4+) and O on Si (3+) are left out, since each doesn't hold that charge here, and takes electrons from the valence band or from distant atoms. O on La (2+), Si on La (2+), the Si vacancy (3−), O on Si (4−) and O on Si (6−) are left out, since each gave no energy, so a limit may in truth lie deeper in the gap. Whether a defect holds a charge was tested only in PBEsol or r²SCAN, so a state that is left out might be held with the Fermi level between r²SCAN's band edge and HSE06's. One of the runs for each of O on La (+), O on La (3+), O on Si (2+), O on Si (4+), La on O (5+), Si on O (2+), Si on O (6+), O on La (3−), O on La (5−), O on La (2−, spin 1/2), O on Si (2−), Si on O (2−) and Si on O (4−) gave no usable energy, so a cheaper form may have been missed. A hole or an electron in a wide orbital that is made of a band's own states is taken to move with that band's edge from r²SCAN to HSE06. The formation energies above include that change, which is 0.68 eV for Si on O (4−).", "The remaining notes are on the crystal's structure and ground state.", "The crystal lies 76 meV per atom above another structure of this formula, one from the Materials Project in space group P2_1/c."]}, "run_times": {"this_property": ["Our DFT code, r²SCAN single point (48 atoms, 16 k-points): 11 s on 16 vCPUs (AMD EPYC).", "Our DFT code, HSE06 single point (48 atoms, 8 k-points): 3.7 min on 32 vCPUs (AMD EPYC).", "Our DFT code, r²SCAN single point with band energies (48 atoms, 30 k-points, bands at 4 k-points): 18 s on 16 vCPUs (AMD EPYC).", "Our DFT code, r²SCAN DFPT Γ-point phonons, permittivity and Born charges with their ground state (48 atoms, 16 k-points, further k-points of its own for the field's response): 2.8 min on 16 vCPUs (AMD EPYC).", "pydefect, finite-size charge corrections, 161 runs: 2 to 3 s each on 4 vCPUs, summing to 6.8 min.", "Our DFT code, r²SCAN DFPT permittivity and Born charges with their ground state (48 atoms, 16 k-points, further k-points of its own for the field's response): 40 s on 16 vCPUs (AMD EPYC).", "Our DFT code, RPA@r²SCAN dielectric matrix at one q-point with its ground state (48 atoms, 1 k-point, 3,255 empty bands, 100 eV screening cutoff): 3.7 min on 16 vCPUs (AMD EPYC).", "Our DFT code, DD-RSH-CAM single point (48 atoms, 8 k-points): 4.8 min on 32 vCPUs (AMD EPYC).", "Its runs, timed or not, include those on the perfect crystal, and any on an element, but not those behind its hull of competing phases."]}}